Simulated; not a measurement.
{"formula": "Cs2NaCrAs2", "space_group": "Ibam", "property": "magnetic ground state among collinear orders", "method": {"name": "r²SCAN+rVV10", "program": "dft", "known_error": "On metals of V to Ni other than oxides and halides in our tests, it told rightly whether a magnet has a net moment or is an antiferromagnet in 82 of 96, made strong magnets' net moments 14% too large on average, and gave moments to 13 of 22 that have no magnetic order. Its competing phases and elements may have used any of our builds. Put on one zero, their energies agreed within 0.13 meV per atom in nine of ten, but about one magnetic run in fifty ended in another state."}, "notes": ["The moments are spins alone, and a site's is that within a sphere whose radius is about 0.4 of its atom's shortest bond.", "The polarisation is averaged over about 0.1 eV.", "r²SCAN+rVV10 can give a metal moments that are too large, or that the real one lacks, and can choose the wrong order."], "caution": "Some of these results are doubtful; see the notes after them.", "values": {"magnetic_order": "ferromagnetic", "kind_of_order_is_decided_in_this_method": false, "net_moment_μB_per_formula_unit": 3.0, "magnetisation_T": 0.19, "site_moments_μB": {"Cr": 3.15, "As": -0.17}, "spin_polarisation_at_fermi_level_percent": 100, "whole_band_gap_of_the_insulating_spin_eV": 1.75, "list_of_orders": [{"order": "parallel spins", "energy_meV_per_magnetic_atom": 0}, {"order": "spins opposed in none of the Cr–Cr pairs at 3.30 Å, none at 6.81 Å and all at 8.81 Å", "energy_meV_per_magnetic_atom": 1.5}, {"order": "spins opposed in none of the Cr–Cr pairs at 3.30 Å, all at 6.81 Å and half at 8.81 Å", "energy_meV_per_magnetic_atom": 5.1}, {"order": "spins opposed in half of the Cr–Cr pairs at 3.30 Å, all at 6.81 Å and half at 8.81 Å", "energy_meV_per_magnetic_atom": 88}, {"order": "spins opposed in all of the Cr–Cr pairs at 3.30 Å, all at 6.81 Å and half at 8.81 Å", "energy_meV_per_magnetic_atom": 189}]}, "structure": {"cell": {"a": 6.806, "b": 16.248, "c": 6.603}, "sites": [["Cs", "8j", 0.2166, 0.178, 0], ["Na", "4a", 0, 0, 0.25], ["Cr", "4b", 0.5, 0, 0.25], ["As", "8j", 0.1966, 0.4172, 0]], "relaxed_in": "r²SCAN+rVV10", "starting_structure": "a calculated one, made by putting other elements into a structure from the Materials Project or the Crystallography Open Database and relaxing it with the learned potential PET-OMat"}, "ground_state": {"method": "r²SCAN+rVV10", "program": "dft", "energy_above_hull_meV_per_atom": 0}, "notes_on_the_results": {"notes": ["By their coarse meshes of k-points, the list's energies can be several meV off.", "The magnetic order is undecided, since the lowest states are too close to rank with confidence. One of them has opposed spins and no net moment, and the values are for another.", "This is the lowest state found from eight collinear starts. The list's distances and energies, per Cr, are from rougher runs with fewer k-points, on the structure relaxed from parallel spins. With the full k-points, and relaxed only where that promised a gain, the best other state lies 1.4 meV per Cr higher. The list leaves out further states, from +92 up.", "It is a half-metal, with its gap in the minority spin."]}}